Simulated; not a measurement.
{"formula": "LiInGe2O6", "space_group": "C2/c", "property": "orbital make-up of the electronic states", "method": {"name": "r²SCAN, with Löwdin's projections of the states", "program": "our DFT code", "known_error": "In our tests on 61 crystals, our DFT code and VASP agreed within 0.05 eV on a centre and 1 point on a share nine times in ten, but another choice of orbitals often changes a share by 10 to 60% of itself, and typically moves a centre by 0.1 eV, or by 0.3 for an early metal's d and 0.7 for a metal's p."}, "notes": ["Our DFT code projects the states on free atoms' orbitals, made orthogonal by Löwdin's method, and our own script averages over energy, so counts and shares are approximate.", "A shell's centre is the mean energy of the middle 80% of its filled states, over all its element's atoms, and its marks are the means around their 10% and 90% points. Its count includes its share of the bonds, so a formally empty shell has one too.", "What a shell has below the lowest energy that is counted, as in the 2s bands of N, O and F, is left out, so its count can be short.", "Energies are from the valence-band top, and states are counted down to −12 eV, or −17 for In 5s and Ge 4s. A shell may have gaps between its marks, so its centre is a mean and needn't be a level. Weight in a distant band can pull a mark far out, and the centre too.", "The shares of the highest filled and the lowest empty state are means over any states that are degenerate with them. Those within 0.3 eV can differ, since a flatter band nearby can outweigh that state.", "These states are calculated without spin–orbit coupling, which would split In 5p.", "The remaining notes are on the crystal's structure and ground state.", "The gap in r²SCAN is typically 20 to 30% too narrow, by our tests."], "caution": "Some of these results are doubtful; see the notes after them.", "structure": {"cell": {"a": 10.005, "b": 9.237, "c": 5.543, "beta": 109.08}, "sites": [["Li", "4e", 0, 0.2356, 0.25], ["In", "4e", 0, 0.8941, 0.25], ["Ge", "8f", 0.1959, 0.4123, 0.7288], ["O", "8f", 0.1172, 0.0807, 0.1523], ["O", "8f", 0.1241, 0.247, 0.6125], ["O", "8f", 0.1374, 0.4557, 0.9876]], "relaxed_in": "r²SCAN", "starting_structure": "a calculated one from the Alexandria database"}, "values": {"filled_shells": {"In 5s": {"electrons_per_atom": 0.5, "centre_eV": -4.81, "lower_mark_eV": -6.7, "upper_mark_eV": -2.5}, "In 5p": {"electrons_per_atom": 0.7, "centre_eV": -3.1, "lower_mark_eV": -5.2, "upper_mark_eV": -1.3}, "Ge 4s": {"electrons_per_atom": 0.5, "centre_eV": -7.04, "lower_mark_eV": -8.3, "upper_mark_eV": -4.4}, "Ge 4p": {"electrons_per_atom": 1.0, "centre_eV": -3.83, "lower_mark_eV": -5.7, "upper_mark_eV": -1.8}, "O 2p": {"electrons_per_atom": 5.0, "centre_eV": -2.08, "lower_mark_eV": -5.4, "upper_mark_eV": -0.4}}, "shares_within_0.3_eV_of_the_valence_band_top_percent": {"O 2p": 97, "Ge 4p": 1, "the rest": 3}, "shares_within_0.3_eV_of_the_conduction_band_bottom_percent": {"In 5s": 21, "Ge 4s": 18, "O 2p": 13, "In 5p": 1, "Ge 4p": 1, "the rest": 46}, "shares_of_the_highest_filled_state_percent": {"O 2p": 98, "the rest": 2}, "shares_of_the_lowest_empty_state_percent": {"In 5s": 21, "Ge 4s": 19, "O 2p": 10, "the rest": 50}}, "ground_state": {"method": "r²SCAN", "program": "our DFT code", "energy_above_hull_meV_per_atom": 5, "magnetic_order": "none"}, "notes_on_the_results": {"notes": ["The rest of the states lies in shells that aren't named, such as most elements' outer s, or in no orbital, as between the atoms. At the conduction-band bottom it is so large that the named shells are a poor description. Most metals' empty p shells aren't projected on, so their neighbours' counts and shares take in part of that weight."]}, "run_times": {"this_property": ["Our DFT code, r²SCAN single point with density of states (20 atoms, 80 k-points, 891-point k-mesh for the density of states): 57 s on 16 vCPUs (Intel Xeon)."]}}